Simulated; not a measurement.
{"formula": "BeSO4", "space_group": "I-4", "property": "relaxed structure and ground state", "method": {"name": "RPBE", "program": "dft", "in_general": "The crystal is relaxed with density functional theory in a plane-wave PAW code, using RPBE, a GGA functional, with spin. DFT starts from a learned potential's guess (PET-MAD or PET-OMat) where that lies near the starting structure, and from the starting structure too where the guess goes far. A few collinear magnetic orders are tried wherever a moment survives, and the relaxation keeps the starting symmetry unless such an order lowers it. All this is at 0 K, for perfectly ordered crystals, without zero-point energy, spin–orbit coupling, a Hubbard U or long-range dispersion forces."}, "structure": {"cell": {"a": 4.687, "c": 7.041}, "sites": [["Be", "2a", 0, 0, 0], ["S", "2c", 0, 0.5, 0.25], ["O", "8g", 0.1212, 0.2665, 0.1304]], "relaxed_in": "RPBE", "starting_structure": "a measured one from the Crystallography Open Database", "before_relaxation": {"space_group": "I-4", "cell": {"a": 4.49, "c": 6.9}, "sites": [["Be", "2a", 0, 0, 0], ["S", "2c", 0, 0.5, 0.25], ["O", "8g", 0.128, 0.266, 0.12]]}}, "values": {"volume_Å3_per_atom": 12.89, "density_g_per_cm3": 2.26, "formation_energy_eV_per_atom": -1.657, "band_gap_eV": 6.87, "least_direct_gap_eV": 6.94, "magnetic_order": "none"}, "measured": ["Measured at an unlisted temperature: a = 4.490 Å and c = 6.900 Å (Tschermaks Mineralogische und Petrographische Mitteilungen 5, 227, 1955; COD 1528540). The relaxed volume is 11.2% larger. In the measured cell, the relaxed fractional coordinates put every atom within 0.08 Å of its measured place."], "notes_on_the_results": {"notes": ["Relaxed BeSO₄: space group I-4, 6 atoms in the primitive cell, 12.89 Å³ per atom, 2.26 g/cm³", "Neighbours: Be has 4 O at 1.65 Å [BeO₄ tetrahedron]. S has 4 O at 1.49 Å. O has 1 S at 1.49 Å and 1 Be at 1.65 Å.", "Formation energy: −1.657 eV per atom, from hcp Be (space group P6_3/mmc), orthorhombic S₈ (space group Fddd) and O₂ molecules.", "Magnetism: no moments survive from a start with parallel spins.", "Band gap (RPBE): 6.87 eV, indirect, from a point near k = (0.41, 0.26, 0) to Γ. The least direct gap is 6.94 eV, at Γ. Here k is in the reciprocal axes of the conventional cell."]}, "run_times": {"this_calculation": ["RPBE single point, 2 runs (6 atoms): 4 s (5×5×5 k-mesh, spin-polarised) and 4 s (8×8×8 k-mesh) on 4 vCPUs (AMD EPYC).", "RPBE relaxation (6 atoms, 5×5×5 k-mesh, 7 steps): 4 s on 4 vCPUs (AMD EPYC).", "RPBE single point with band energies, 2 runs (6 atoms, 5×5×5 k-mesh): 3 s (bands at 13 k-points) and 5 s (bands at 129 k-points) on 4 vCPUs (AMD EPYC).", "Together these used 80 vCPU-seconds."]}}